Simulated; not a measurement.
{"formula": "BaCa2Pd", "space_group": "Cmcm", "property": "relaxed structure and formation energy", "method": {"name": "r²SCAN", "program": "dft", "known_error": "On layered and molecular crystals in our tests, it missed measured formation enthalpies by 0.09 eV per atom on average, and without dispersion forces made volumes 4% too large. Its competing phases and elements may have used any of our builds. Put on one zero, their energies agreed within 0.13 meV per atom in nine of ten, but about one magnetic run in fifty ended in another state."}, "notes": ["A learned potential took the relaxation's first steps, and DFT finished it. No distortion of lower symmetry was looked for, except any that an order of spins or orbitals brings, so the crystal may be unstable against one.", "The hull is built from a list of measured and predicted phases of these elements, in the same method. Most of those were relaxed by a learned potential and then loosely by DFT, which in a few left the potential's cell as it was.", "In our tests the cohesive energies of 22 transition metals missed by 0.4 eV per atom on average, and a compound carries its elements' errors in proportion.", "The states at the Fermi level are averaged over about 0.1 eV.", "The formation energy is relative to bcc Ba, fcc Ca and fcc Pd (ferromagnetic in r²SCAN, unlike the real metal; the moments lower that metal by about 10 meV per Pd atom).", "Our list of phases has no other structure of this formula, so none was compared."], "caution": "Some of these results are doubtful; see the notes after them.", "structure": {"cell": {"a": 4.253, "b": 13.734, "c": 9.931}, "sites": [["Ba", "4c", 0, 0.0761, 0.25], ["Ca", "8f", 0, 0.3438, 0.0716], ["Pd", "4c", 0, 0.7529, 0.25]], "relaxed_in": "r²SCAN", "before_relaxation": {"source": "a calculated one from the Alexandria database", "space_group": "Cmcm", "cell": {"a": 4.357, "b": 13.382, "c": 9.819}, "sites": [["Ba", "4c", 0, 0.0696, 0.25], ["Ca", "8f", 0, 0.3442, 0.068], ["Pd", "4c", 0, 0.756, 0.25]]}}, "values": {"formation_energy_eV_per_atom": -0.371, "energy_above_hull_meV_per_atom": 39, "cohesive_energy_eV_per_atom": 2.95, "band_gap_eV": 0.0, "states_at_fermi_level_per_eV_per_atom": 0.49, "unenhanced_sommerfeld_coefficient_mJ_per_K2_per_mol_of_atoms": 1.16, "density_g_per_cm3": 3.71, "volume_Å3_per_atom": 36.25, "magnetic_order": "none", "dimensions_of_bonding": 2, "is_polar": false, "nearest_neighbours_Å": {"Ca–Pd": 3.04, "Ba–Pd": 3.23}, "neighbours": {"Ba": "2 Pd at 3.23 Å (82° apart) and 6 Ca (4 at 3.99 and 2 at 4.08 Å)", "Ca": "3 Pd (2 at 3.04 and 1 at 3.46 Å, the nearest two 89° apart), 3 Ca (1 at 3.54 and 2 at 3.63 Å) and 3 Ba (2 at 3.99 and 1 at 4.08 Å)", "Pd": "6 Ca (4 at 3.04 and 2 at 3.46 Å) and 2 Ba at 3.23 Å"}, "energy_above_that_mixture_meV_per_atom": 39}, "notes_on_the_results": {"notes": ["The strongest bonds, judged by their lengths, form layers, and the shortest contact between those is Ba–Ca at 4.22 Å.", "The relaxed crystal is itself among the listed phases, one from Alexandria.", "No moments survive from a start with parallel spins.", "The Ba–Ca contact of 4.22 Å isn't counted as a bond, but is at most 5% longer than the mean of the bonds in the metals Ba and Ca, so the crystal's bonding may well be three-dimensional after all."]}, "run_times": {"relaxation_and_ground_state": ["The learned potential PET-MAD, first guess at the structure, which DFT may not use (8 atoms): 14 s on 4 vCPUs (AMD EPYC).", "r²SCAN single point, 3 runs (8 atoms): from 15 s (120 k-points, light settings) to 47 s (48 k-points, spin-polarised) on 4 vCPUs (Intel Xeon), summing to 89 s.", "r²SCAN relaxation (8 atoms, 144 k-points, 6 steps): 11 s on 16 vCPUs (AMD EPYC).", "r²SCAN relaxation (8 atoms, 324 k-points, 4 steps): 40 s on 4 vCPUs (Intel Xeon).", "r²SCAN single point with band energies (8 atoms, 162 k-points, bands at 160 k-points): 28 s on 4 vCPUs (Intel Xeon 6975P-C).", "Together these used 14 vCPU-minutes."]}}